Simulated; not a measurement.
{"formula": "Ag3SbS4", "space_group": "Pmn2_1", "property": "Pockels effect", "method": {"name": "r²SCAN perturbation theory for χ⁽²⁾, the Raman tensors, the Born charges and the vibrations at Γ, in a clamped cell at 0 K and at low optical frequency", "program": "The DFT code, with our own scripts for combining those by Veithen, Gonze and Ghosez's formula", "known_error": "The error of these figures isn't known, since our tests against measurement counted no such run."}, "notes": ["The values leave out spin–orbit coupling.", "The remaining notes are on the crystal's structure and ground state.", "r²SCAN puts Cu's and Ag's filled d levels too high, so such a compound's gap is typically 0.6 to 1.1 eV too narrow, and can close."], "caution": "Some of these results are doubtful; see the notes after them.", "values": {"largest_r_pm_per_V": null, "largest_n3r_pm_per_V": null, "largest_n3r_over_the_permittivity_along_the_field_pm_per_V": null}, "structure": {"cell": {"a": 8.063, "b": 7.106, "c": 6.762}, "sites": [["Ag", "2a", 0, 0.1532, 0], ["Ag", "4b", 0.2424, 0.3209, 0.4792], ["Sb", "2a", 0, 0.8233, 0.4928], ["S", "2a", 0, 0.1339, 0.6206], ["S", "2a", 0, 0.8206, 0.1428], ["S", "4b", 0.2404, 0.6618, 0.6065]], "relaxed_in": "r²SCAN", "starting_structure": "a calculated one from the Open Quantum Materials Database"}, "ground_state": {"method": "r²SCAN", "program": "dft", "energy_above_hull_meV_per_atom": 9, "magnetic_order": "none"}, "notes_on_the_results": {"notes": ["This run failed a check, so its figures are only in these notes, as calculated, and aren't given as values. In r²SCAN the least direct gap is only 0.52 eV, under our limit of 0.7 eV, below which a response of third order depends strongly on the gap, and may not be converged.", "The electrons' response keeps r²SCAN's own gap, which is about 0.5 eV on its k-mesh, though a mesh can miss the band edges. The cell is clamped, as above its acoustic resonances, so the part that a piezoelectric strain adds is left out.", "r in pm/V, with its electrons' and its ions' parts in brackets, and x, y and z along a, b and c: r₃₃ = +10.5 (+7.44, +3.03), r₂₃ = −5.31 (−3.12, −2.19), r₄₂ = −4.29 (−3.02, −1.27), r₁₃ = −3.33 (−0.59, −2.74), r₅₁ = −2.34 (−0.57, −1.78), and symmetry gives the rest.", "The largest coefficient for any polarisation of the light and direction of the field is 10.5 pm/V, for light polarised along c and a field along c. The clamped permittivity along that field is 10.6.", "Of that coefficient, taken as positive, the electrons give +7.44 pm/V and the ions +3.03. The ions' largest parts come from the vibrations at 207 cm⁻¹ (+3.29 pm/V, with its kinetic energy 84% on S) and 349 cm⁻¹ (−1.14 pm/V, with 79% on S and 21% on Sb).", "The electrons' refractive index n at low frequency is 2.802 for light polarised along a, 2.802 along b and 2.851 along c. A field E changes the refractive index n by −n³rE/2.", "The product n³r reaches 243 pm/V, for about the same light and field as r.", "The ratio of n³r to the clamped permittivity along the field reaches 22.9 pm/V, for about the same light and field as r."]}, "run_times": {"this_property": ["r²SCAN DFPT Raman tensors and χ⁽²⁾ with their ground state (16 atoms, 48 k-points, 252-point k-mesh for the density and further k-points of its own for the field's response): 42 min on 16 vCPUs (Intel Xeon).", "r²SCAN DFPT Γ-point phonons, permittivity and Born charges with their ground state (16 atoms, 96 k-points, further k-points of its own for the field's response): 21 min on 4 vCPUs (Intel Xeon Platinum 8375C).", "Together these used 13 vCPU-hours."]}}